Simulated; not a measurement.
{"property": "core-level binding energies and their shifts (XPS)", "surface": "bare Mo(110)", "species": "PH3 (phosphine), after a reaction on the surface. It is split into P (bonded to the surface's Mo) and 3 × H (bonded to the surface's Mo). Within the adsorbate 3 P–H bonds opened.", "structure_from": "r²SCAN+rVV10 in our DFT code relaxed it, after a search with a learned potential. That search was for the whole adsorbate and met this product on the way, so other products may lie lower, and the barrier to it wasn't calculated. In that functional it lies at -4.94 eV from the clean slab and the free adsorbate.", "series": ["Core levels of the products of the adsorption of the hydrides of Si, P, S and Cl on bare Mo(110), changing the element", "Core levels of the products of the adsorption of the hydrides of group 15 on bare Mo(110), changing the element", "Core levels of the products of the adsorption of the compounds MH3 on bare Mo(110), changing the central atom M", "Core levels of the products of the adsorption of PH3 on the close-packed faces of bare metals, changing the metal", "Core levels of the products of the adsorption of PH3 on the metals, nitrides and oxides that meet in selective deposition, changing the surface"], "slab": "The slab was cut from the bulk crystal, with 4 atomic layers. The lowest 2 are held at the bulk's places. Here its cell has 64 Mo, P and 3 H in all, on 1.12 nm², which makes 0.89 of the added species per nm².", "definition": "A binding energy is the energy that takes one electron out of that atom's core shell, with the other electrons relaxed and the nuclei held, as in the main line of an X-ray photoelectron spectrum (XPS). It counts from the Fermi level. For a shift from a gas, the clean face's work function is added. A shift is this line less the other, so that a positive one is a higher binding energy. Its initial-state part is the change in the depth of the shell's Kohn–Sham level without a hole, and its final-state part is the rest, which is negative where the hole is better screened. Satellites, multiplets and vibrations are left out.", "method": "Plane-wave PAW DFT in VASP 6.6.1, in r²SCAN, RPBE and PBEsol, all on that one structure, with a cutoff of 450 eV, real-space projectors, Gaussian smearing of 0.15 eV, a Γ-centred 3×3 mesh, and the Coulomb kernel cut off across the vacuum. The PAW files are Mo_sv, P_GW and H. Each energy is the difference of two self-consistent total energies, with and without the hole (ΔSCF). The hole is spherical and has no spin, and the rest of the core is frozen. The runs have no spin. The electron goes to the Fermi level. Our own classical correction, for a charge and its mirror image with the calculated dipole, takes out the repulsion of the hole's periodic images. Charges are Bader's, from critic2, and count the hole's own. They're only a rough guide to a shift, since a hole makes its atom's basin swell, and the border between two atoms of one element moves easily. So a species' gain of Bader electrons overstates what the hole draws from the slab, most of all where its atom is bonded to the surface. A bond here is a distance within about 0.4 Å of the sum of two covalent radii.", "scale": "The calculation gives only differences, so each functional is made to match one measured line of each element, which no shift depends on: P 2p3/2 at 137.04 eV in PH3 gas (our estimate from the 136.87 eV of Perry et al., 1974, on a later calibration); Mo 3d5/2 at 227.9 eV from the Fermi level in molybdenum (as given by the X-Ray Data Booklet).", "known_errors": "Our lab check was on faces of metals, clean and with atoms or small molecules. r²SCAN missed 19 measured shifts of the substrate's own top atoms by 0.07 eV on average, or 20% of their mean size (RPBE by 0.06 eV and PBEsol by 0.06 eV), and by 0.1 at most, and had the right sign in 15 of the 15 of 0.2 eV or more. It missed 34 binding energies by 0.20 eV on average, or 0.05% (RPBE by 0.26 eV and PBEsol by 0.27 eV), and by 0.7 at most. In a change of those from one species or surface to another it missed by 0.29 eV, or 23% of the changes' mean size. That met our own marks. It had no case like this one, with such a species on this sort of substrate, so these values' errors may be larger. On the molecules by which we chose the PAW files, r²SCAN's shifts differed on average from those of all-electron PySCF, whose whole core relaxes, by 0.25 eV for P (7%; 6 molecules; 0.10 eV in the final-state part alone) and 0.17 eV for Mo (3%; 4 molecules; 0.04 eV in the final-state part alone). In tests on Al, Cu or Ru, a line moved by 0.02 eV on average and 0.07 at most with the holes twice as far apart, at the same coverage (6 holes, in PBEsol); by 0.01 eV on average and 0.02 at most with a finer k-mesh (6 holes, in PBEsol); by 0.04 eV on average and 0.14 at most with a cutoff of 600 eV and exact projectors (6 holes, in r²SCAN). At the top of a tall species the holes' distance moved one by 0.11 eV. No thicker slab of a metal was tested. No shift of a surface species from a free molecule was checked against measurements, and such a one also has the error of the face's vacuum level. The lines are for this coverage, and include the field of the species in the other cells. In three PBEsol tests outside metals, a quarter of the coverage moved a line by 0.14 to 0.37 eV, or 14 to 27% of the species' change to the vacuum level. A line also depends on its structure: bonds 0.02 Å shorter moved one molecule's Hf 4f by 0.22 eV.", "substrate": {"about": "Its own lines are of a hole in a supercell of 64 atoms of the bulk crystal, at the slab's calculated lattice. The scales' crystals have lattices of their own, so even a pure metal's line can differ a little from the one that sets its scale.", "binding_energy_eV": {"Mo 3d5/2": {"r²SCAN": 227.9, "RPBE": 227.9, "PBEsol": 227.9}}, "clean_face's_work_function_eV": {"r²SCAN": 4.63, "RPBE": 4.45, "PBEsol": 4.74}, "work_function_with_the_species_in_r²SCAN_eV": 4.76}, "lines": [{"line": "P 2p3/2", "atom": "P1", "which_is": "P, bonded to 4 Mo of the surface", "atoms_like_it_with_itself": 1, "bond_lengths_ang": {"surface Mo": [2.37, 2.37, 2.74, 2.74]}, "height_over_the_clean_face's_outermost_heavy_atom_ang": 1.7, "binding_energy_eV": {"r²SCAN": 127.97, "RPBE": 128.09, "PBEsol": 128.23}, "shifts": [{"from": "free PH3's P bonded to 3 H", "eV": {"r²SCAN": -4.43, "RPBE": -4.5, "PBEsol": -4.07}, "initial-state_part_in_r²SCAN_eV": 0.08, "final-state_part_in_r²SCAN_eV": -4.51}], "in_r²SCAN": {"bader_charge_without_and_with_the_hole_e": [-0.74, -0.86], "species'_gain_of_bader_electrons_with_the_hole": 1.12, "correction_for_the_hole's_images_already_included_eV": 0.0}}, {"line": "Mo 3d5/2", "atom": "Mo2", "which_is": "surface Mo bonded to H and 10 Mo, and to P of the species", "atoms_like_it_with_itself": 3, "bond_lengths_ang": {"H": [2.01], "Mo": "2.68 to 3.29", "species P": [2.37]}, "height_over_the_clean_face's_outermost_heavy_atom_ang": 0.0, "binding_energy_eV": {"r²SCAN": 227.85, "RPBE": 227.82, "PBEsol": 227.81}, "shifts": [{"from": "the substrate's own line", "eV": {"r²SCAN": -0.04, "RPBE": -0.07, "PBEsol": -0.09}, "initial-state_part_in_r²SCAN_eV": 0.02, "final-state_part_in_r²SCAN_eV": -0.06}], "in_r²SCAN": {"bader_charge_without_and_with_the_hole_e": [0.28, -0.2], "range_of_the_like_atoms'_initial-state_shifts_from_this_one_eV": [0.0, 0.06], "correction_for_the_hole's_images_already_included_eV": 0.0}}, {"line": "Mo 3d5/2", "atom": "Mo3", "which_is": "surface Mo bonded to H and 10 Mo", "atoms_like_it_with_itself": 6, "bond_lengths_ang": {"H": [2.02], "Mo": "2.66 to 3.15"}, "height_over_the_clean_face's_outermost_heavy_atom_ang": 0.0, "binding_energy_eV": {"r²SCAN": 227.74, "RPBE": 227.72, "PBEsol": 227.72}, "shifts": [{"from": "the substrate's own line", "eV": {"r²SCAN": -0.16, "RPBE": -0.18, "PBEsol": -0.18}, "initial-state_part_in_r²SCAN_eV": -0.03, "final-state_part_in_r²SCAN_eV": -0.13}], "in_r²SCAN": {"bader_charge_without_and_with_the_hole_e": [0.07, -0.36], "range_of_the_like_atoms'_initial-state_shifts_from_this_one_eV": [-0.07, 0.02], "correction_for_the_hole's_images_already_included_eV": 0.0}}, {"line": "Mo 3d5/2", "atom": "Mo4", "which_is": "surface Mo bonded to 10 Mo, and to P of the species", "atoms_like_it_with_itself": 1, "bond_lengths_ang": {"Mo": "2.71 to 3.18", "species P": [2.74]}, "height_over_the_clean_face's_outermost_heavy_atom_ang": 0.1, "binding_energy_eV": {"r²SCAN": 227.8, "RPBE": 227.77, "PBEsol": 227.77}, "shifts": [{"from": "the substrate's own line", "eV": {"r²SCAN": -0.1, "RPBE": -0.13, "PBEsol": -0.12}, "initial-state_part_in_r²SCAN_eV": 0.04, "final-state_part_in_r²SCAN_eV": -0.14}], "in_r²SCAN": {"bader_charge_without_and_with_the_hole_e": [0.14, -0.29], "correction_for_the_hole's_images_already_included_eV": 0.0}}], "agreement_of_the_functionals": {"shifts_whose_sign_they_agree_on": 2, "shifts_whose_sign_they_disagree_on": 0, "other_shifts_within_0.1_eV_of_zero_in_one_or_more": 2, "their_mean_span": "0.13 eV, or 11% of the shifts' mean size"}, "clean_face's_top_atoms'_binding_energies_in_r²SCAN_eV": ["Mo bonded to 10 Mo, 0.0 Å deep: 227.71", "Mo bonded to 14 Mo, 2.1 Å deep: 228.03"], "structure": {"about": "In Å, with z along the outward normal. The atoms with lines are numbered, and the rest of the species and the slab's nearest atoms follow.", "cell_ang": [[10.891, 0.0, 0.0], [-3.63, 10.268, 0.0], [0.0, 0.0, 19.0]], "atoms": ["P1 0.00 0.00 0.00", "Mo2 -0.96 -1.33 -1.71", "Mo3 -4.53 1.29 -1.73", "Mo4 1.77 -1.26 -1.67", "H -2.41 -2.23 -0.65", "H -3.13 2.21 -0.60", "Mo 0.92 1.36 -1.71", "Mo -3.64 2.57 -3.87", "Mo -1.85 -2.58 -3.91", "Mo -5.47 0.01 -3.90", "Mo -3.68 -1.27 -1.75", "Mo -7.23 1.30 -1.75", "Mo 0.88 -2.55 -3.87", "Mo 2.70 0.02 -3.87", "Mo 2.68 -3.82 -1.75", "Mo 4.49 -1.25 -1.76", "Mo -0.02 0.01 -3.90", "Mo -1.78 1.27 -1.65", "Mo 0.01 -3.88 -1.75", "Mo -5.48 3.89 -1.75", "Mo -2.74 0.01 -3.87", "Mo -2.74 -3.86 -1.75", "Mo -6.36 2.58 -3.88", "Mo -2.73 3.84 -1.72", "Mo 3.60 -2.54 -3.88", "H -8.51 2.25 -0.64"]}, "run_times": ["the ground state of a slab in VASP, in PBEsol and then RPBE and then r²SCAN (68 atoms): 2,814 s on 16 vCPUs (AMD EPYC).", "a core hole of a slab in VASP, in PBEsol and then RPBE and then r²SCAN, 4 runs (68 atoms): 2,505 to 3,022 s each on 16 vCPUs (AMD EPYC)."]}